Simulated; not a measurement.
{"formula": "Pb6BiSb2I3", "space_group": "C2/m", "property": "relaxed structure and formation energy", "method": {"name": "r²SCAN+rVV10", "program": "dft"}, "notes": ["A learned potential took the relaxation's first steps, and DFT finished it. No distortion of lower symmetry was looked for, except any that an order of spins or orbitals brings, so the crystal may be unstable against one.", "The hull is built from a list of measured and predicted phases of these elements, in the same method. Most of those were relaxed by a learned potential and then loosely by DFT, which in a few left the potential's cell as it was.", "Without spin–orbit coupling, which lowers free atoms of Tl, Pb, Bi and Po, the cohesive energy is too high.", "A label such as Pb1 counts that element's sites, in the structure's order.", "Our list of phases has no other structure of this formula, so none was compared."], "caution": "Some of these results are doubtful; see the notes after them.", "values": {"formation_energy_eV_per_atom": -0.307, "energy_above_hull_meV_per_atom": 5, "cohesive_energy_eV_per_atom": 2.9, "band_gap_eV": 0.0, "states_at_fermi_level_per_eV_per_atom": 0.006, "unenhanced_sommerfeld_coefficient_mJ_per_K2_per_mol_of_atoms": 0.015, "density_g_per_cm3": 7.99, "volume_Å3_per_atom": 35.96, "magnetic_order": "none", "formation_energy_with_spin_orbit_eV_per_atom": -0.251, "band_gap_with_spin_orbit_eV": 0.0, "states_at_fermi_level_with_spin_orbit_per_eV_per_atom": 0.05, "dimensions_of_bonding": 3, "is_polar": false, "nearest_neighbours_Å": {"Pb–Sb": 3.12, "Pb–Bi": 3.18, "Pb–I": 3.44}, "neighbours": {"Pb1": "2 Sb at 3.12 Å, 1 Bi at 3.18 Å and 3 I (1 at 3.44 and 2 at 3.48 Å)", "Pb2": "2 Sb at 3.12 Å, 1 Bi at 3.18 Å and 3 I (1 at 3.45 and 2 at 3.49 Å)", "Bi": "6 Pb at 3.18 Å [octahedron, angles 85 to 95°]", "Sb": "6 Pb at 3.12 Å [octahedron, angles 84 to 95°]", "I1": "6 Pb (2 at 3.44 and 4 at 3.49 Å) [IPb₆ octahedron, angles 83 to 97°]", "I2": "6 Pb (2 at 3.45, 2 at 3.48 and 2 at 3.49 Å) [IPb₆ octahedron, angles 83 to 97°]"}, "lowest_mixture_of_other_formulas": [{"formula": "Pb2SbI", "space_group": "R-3m", "share_of_atoms": 0.667, "formation_energy_eV_per_atom": -0.331, "structure_is_from": "Alexandria"}, {"formula": "PbI2", "space_group": "P6_3mc", "share_of_atoms": 0.125, "formation_energy_eV_per_atom": -0.732, "structure_is_from": "the Materials Project"}, {"formula": "Pb", "share_of_atoms": 0.125}, {"formula": "Bi", "share_of_atoms": 0.083}], "energy_above_that_mixture_meV_per_atom": 5}, "structure": {"cell": {"a": 8.015, "b": 13.886, "c": 8.202, "beta": 109.02}, "sites": [["Pb", "4i", 0.2678, 0, 0.7869], ["Pb", "8j", 0.2407, 0.1694, 0.2135], ["Bi", "2a", 0, 0, 0], ["Sb", "4g", 0, 0.3332, 0], ["I", "2d", 0, 0.5, 0.5], ["I", "4h", 0, 0.1654, 0.5]], "relaxed_in": "r²SCAN+rVV10", "before_relaxation": {"source": "a calculated one from the Alexandria database", "space_group": "C2/m", "cell": {"a": 8.128, "b": 14.067, "c": 8.281, "beta": 109.08}, "sites": [["Pb", "4i", 0.2681, 0, 0.7866], ["Pb", "8j", 0.2408, 0.1697, 0.2133], ["Bi", "2a", 0, 0, 0], ["Sb", "4g", 0, 0.3333, 0], ["I", "2d", 0, 0.5, 0.5], ["I", "4h", 0, 0.1656, 0.5]]}}, "notes_on_the_results": {"notes": ["The values with spin–orbit coupling rest on a further run, with no atom moved. All the others leave it out. In our tests on four compounds of Pb, formation energies lay 0.12 eV per atom below measured enthalpies on average without the coupling, and 0.03 below with it. The coupling's change in the states at the Fermi level is only rough, above all near a band's edge, since its tetrahedra aren't corrected for the bands' curvature. The states vary steeply with energy near the Fermi level, so their average can be far from the density at that level itself.", "The states at the Fermi level are averaged over about 0.1 eV. The mesh of k-points doesn't resolve so few, so they and the Sommerfeld coefficient are only rough.", "Through its 3 I, each Pb shares edges with 3 Pb, and corners with 9 Pb (Pb–I–Pb 83 to 180°). That count leaves out Bi and Sb.", "The formation energy is relative to fcc Pb, rhombohedral Bi, rhombohedral Sb and solid I₂.", "No moments survive from a start with parallel spins.", "Any gap is under 0.05 eV, as the valence and conduction bands touch or nearly do.", "With spin–orbit coupling it has no gap, as the valence and conduction bands overlap by at least 0.54 eV. Without it there is none, as they overlap by at least 0.02 eV. The two overlaps come from different k-points, so a change in them needn't all be the coupling's.", "Its bands, in r²SCAN+rVV10, touch or overlap only slightly, and that functional can close a real gap."], "on_the_method": {"known_error": "On compounds with a large volume per atom in our tests, it missed measured formation enthalpies by 0.06 eV per atom and volumes by 1.7% on average. Its competing phases and elements may have used any of our builds. Put on one zero, their energies agreed within 0.13 meV per atom in nine of ten, but about one magnetic run in fifty ended in another state."}}, "run_times": {"relaxation_and_ground_state": ["The learned potential PET-MAD, first guess at the structure, which DFT may not use (12 atoms): 12 s on 4 vCPUs (AMD EPYC).", "r²SCAN+rVV10 single point (12 atoms, 3×3×3 k-mesh, spin-polarised): 28 s on 4 vCPUs (Intel Xeon).", "r²SCAN+rVV10 single point, 2 runs (12 atoms, 100 k-points, light settings): 12 s and 19 s (spin-polarised) on 16 vCPUs (Intel Xeon).", "r²SCAN+rVV10 relaxation, 3 runs (12 atoms): from 10 s (45 k-points, 6 steps) to 21 s (6×6×6 k-mesh, 2 steps) on 16 vCPUs, summing to 50 s.", "r²SCAN+rVV10 single point with band energies, 2 runs (12 atoms, 5×5×5 k-mesh): 8 s (bands at 18 k-points) and 37 s (bands at 150 k-points) on 16 vCPUs.", "r²SCAN+rVV10 single point with density of states (12 atoms, 45 k-points, 360-point k-mesh for the density of states): 43 s on 16 vCPUs (Intel Xeon).", "r²SCAN+rVV10+SOC single point with density of states (12 atoms, 45 k-points, 360-point k-mesh for the density of states): 36 s on 16 vCPUs (AMD EPYC).", "r²SCAN+rVV10+SOC single point with band energies (12 atoms, 45 k-points, bands at 9 k-points): 24 s on 16 vCPUs (Intel Xeon).", "Together these used 64 vCPU-minutes."]}}